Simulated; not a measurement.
{"formula": "RbPbNbO4", "space_group": "P2_1/m", "property": "relaxed structure and formation energy", "method": {"name": "r²SCAN", "program": "dft", "known_error": "On oxides and halides in our tests, it missed measured formation enthalpies by 0.07 eV per atom and volumes by 1% on average. Its competing phases and elements may have used any of our builds. Put on one zero, their energies agreed within 0.13 meV per atom in nine of ten, but about one magnetic run in fifty ended in another state."}, "notes": ["A learned potential took the relaxation's first steps, and DFT finished it. No distortion of lower symmetry was looked for, except any that an order of spins or orbitals brings, so the crystal may be unstable against one.", "The values with spin–orbit coupling rest on a further run, with no atom moved. All the others leave it out. In our tests on four compounds of Pb, formation energies lay 0.12 eV per atom below measured enthalpies on average without the coupling, and 0.03 below with it.", "The hull is built from a list of measured and predicted phases of these elements, in the same method. Most of those were relaxed by a learned potential and then loosely by DFT, which in a few left the potential's cell as it was.", "In our tests the cohesive energies of 22 transition metals missed by 0.4 eV per atom on average, and a compound carries its elements' errors in proportion.", "Without spin–orbit coupling, which lowers free atoms of Tl, Pb, Bi and Po, the cohesive energy is too high.", "A label such as O1 counts that element's sites, in the structure's order.", "The formation energy is relative to bcc Rb, fcc Pb, bcc Nb and O₂ molecules.", "Our list of phases has no other structure of this formula, so none was compared.", "In a wide-gap oxide of Ti, V, Nb, Ta, Mo or W, the gap in r²SCAN is typically 0 to 15% below the measured edge of absorption, by our tests.", "With spin–orbit coupling a gap in r²SCAN is usually too narrow, so it needn't be nearer the real one than the gap without."], "values": {"formation_energy_eV_per_atom": -2.227, "energy_above_hull_meV_per_atom": 81, "cohesive_energy_eV_per_atom": 5.28, "band_gap_eV": 3.95, "gap_is_direct": false, "least_direct_gap_eV": 3.97, "density_g_per_cm3": 4.82, "volume_Å3_per_atom": 22.14, "magnetic_order": "none", "formation_energy_with_spin_orbit_eV_per_atom": -2.191, "band_gap_with_spin_orbit_eV": 3.81, "least_direct_gap_with_spin_orbit_eV": 3.83, "dimensions_of_bonding": 3, "is_polar": false, "nearest_neighbours_Å": {"Nb–O": 1.8, "Pb–O": 2.23, "Rb–O": 2.8}, "neighbours": {"Rb": "8 O at 2.80 to 3.31 Å", "Pb": "3 O (2 at 2.23 and 1 at 2.26 Å) [PbO₃ trigonal pyramid]", "Nb": "4 O (1 at 1.80, 1 at 1.87 and 2 at 1.88 Å) [NbO₄ tetrahedron]", "O1": "1 Nb at 1.80 Å and 3 Rb (1 at 2.80 and 2 at 3.31 Å)", "O2": "1 Nb at 1.87 Å, 1 Pb at 2.26 Å (Nb–O–Pb 110°) and 1 Rb at 3.11 Å", "O3": "1 Nb at 1.88 Å, 1 Pb at 2.23 Å (Nb–O–Pb 121°) and 2 Rb at 3.05 and 3.10 Å"}, "shortest_distances_of_other_pairs_Å": {"Pb–Nb": 3.39, "Rb–Nb": 3.72, "Rb–Pb": 3.8}, "lowest_mixture_of_other_formulas": [{"formula": "Rb2PbNb2O7", "space_group": "Imm2", "share_of_atoms": 0.857, "formation_energy_eV_per_atom": -2.485, "structure_is_by_analogy": true}, {"formula": "PbO", "space_group": "P4/nmm", "share_of_atoms": 0.143, "formation_energy_eV_per_atom": -1.248, "structure_is_from": "the Materials Project"}], "energy_above_that_mixture_meV_per_atom": 81}, "structure": {"cell": {"a": 6.754, "b": 6.299, "c": 8.054, "beta": 115.2}, "sites": [["Rb", "2e", 0.1957, 0.25, 0.465], ["Pb", "2e", 0.3319, 0.25, 0.0536], ["Nb", "2e", 0.7831, 0.25, 0.7941], ["O", "2e", 0.9349, 0.25, 0.6574], ["O", "2e", 0.9896, 0.25, 0.0391], ["O", "4f", 0.398, 0.5097, 0.2576]], "relaxed_in": "r²SCAN", "before_relaxation": {"source": "a calculated one from the Alexandria database", "space_group": "P2_1/m", "cell": {"a": 6.866, "b": 6.446, "c": 8.112, "beta": 113.41}, "sites": [["Rb", "2e", 0.2051, 0.25, 0.4706], ["Pb", "2e", 0.321, 0.25, 0.0462], ["Nb", "2e", 0.7853, 0.25, 0.7998], ["O", "2e", 0.9388, 0.25, 0.6602], ["O", "2e", 0.985, 0.25, 0.0416], ["O", "4f", 0.3927, 0.511, 0.2487]]}}, "notes_on_the_results": {"notes": ["Through its 3 O, Pb shares corners with 3 Nb. Through its 4 O, Nb shares corners with 3 Pb. That count leaves out Rb.", "No moments survive from a start with parallel spins.", "The band gap is indirect, from the zone-boundary point k = (0.5, 0, 0) to a point near k = (0.5, 0.25, 0). At their nearest, the two edges' k-points lie 0.25 Å⁻¹ apart. The least direct gap lies at a point near k = (0.5, 0.22, 0). Here k is in the reciprocal axes of the conventional cell."]}, "run_times": {"relaxation_and_ground_state": ["The learned potential PET-MAD, first guess at the structure, which DFT may not use (14 atoms): 18 s on 4 vCPUs (AMD EPYC).", "r²SCAN single point, 3 runs (14 atoms): from 10 s (24 k-points) to 27 s (120 k-points) on 4 vCPUs (Intel Xeon), summing to 60 s.", "r²SCAN relaxation (14 atoms, 36 k-points, 6 steps): 16 s on 16 vCPUs (Intel Xeon).", "r²SCAN single point with band energies, 2 runs (14 atoms, 30 k-points): 4 s (bands at 52 k-points) and 13 s (bands at 76 k-points) on 16 vCPUs.", "r²SCAN single point with band energies (14 atoms, 30 k-points, bands at 30 k-points): 25 s on 4 vCPUs (Intel Xeon).", "r²SCAN+SOC single point with band energies, 2 runs (14 atoms, 24 k-points): 8 s (with a search for the band edges over many further k-points) and 9 s (bands at 14 k-points) on 16 vCPUs (Intel Xeon).", "Together these used 20 vCPU-minutes."]}}